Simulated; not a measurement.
{"material": "amorphous Sb₁₇Te₄₇Se₃₆", "family": "infrared chalcogenide glasses", "design": {"base": "Te", "second": "Se", "second_percent": 36, "third": "Sb", "third_percent": 17, "fourth": null, "fourth_percent": 0}, "nominal_atomic_percent": {"Sb": 17.0, "Se": 36.0, "Te": 47.0}, "method": "One cell of this glass, which learned potentials quenched from the melt and DFT then relaxed. One cell's values scatter about the glass's. The melts were cooled under a load, which was chosen to bring six trial glasses near their measured densities. So fast a quench leaves more disorder than a real glass has, and the composition may really crystallise or unmix. VASP then calculated the cells in r²SCAN+rVV10 at one k-point, without spin. A cell counts as relaxed if no force is over 0.15 eV/Å. A learned potential proposes how the ions follow a strain or a field, and directions in which it slides are pinned. That can leave one cell's modulus a fifth too high. The moduli are Voigt's averages, an upper bound. Neighbours are counted within 0.4 Å of the sum of their covalent radii but not across four-membered rings, and their means are over the atoms. The mean bond length averages each kind of bond's median. The formation energy is from the elements' crystals and molecules, whose runs had their own cutoff and k-meshes, with no correction. The electrons' responses are plain r²SCAN's. The spectrum is of independent electrons on a finer mesh, with the empty bands raised by HSE06's shift. Tauc's line is fitted where α is 100,000 to 400,000 per cm. The index is at 1550 nm, from that spectrum alone. The index leaves out the defects' absorption, below the Tauc gap or under 0.25 eV in r²SCAN. A nearly gapless cell's index can be a fifth from the others'.", "check_against_measurements": {"summary": "Against measurements on chalcogenide films and glasses, this method's mean error, and its root-mean-square error in a change, were: density 3% low and 4% (32 cases, and 1 with no value); Young's modulus 14% low and 20% (32 cases); index 7% high and 11% (18 cases); dielectric constant κ 4% high and 24% (8 cases, and 2 with no value); Tauc gap 22% low and 29% (27 cases). Over amorphous materials of all sorts, they were 1% high and 2% for 50 bond lengths, and 1% high and 13% for 53 coordination numbers. Between like materials the Tauc gap did no better than predicting no change. There were too few cases to judge dielectric constant κ. No formation energy or thermal conductivity was compared.", "properties": {"density": {"bar": "met", "least_change_taken_as_resolved": "10%"}, "Young's modulus": {"bar": "missed, with an error in a change of 20%, against a bar of 13% and 44% for predicting no change", "least_change_taken_as_resolved": "22%"}, "refractive index": {"bar": "missed, with an error in a change of 11%, against a bar of 3.5% and 22% for predicting no change", "least_change_taken_as_resolved": "13%"}, "mean bond length": {"bar": "missed, with an error in a change of 2.7% among films, against a bar of 2% and 22% for predicting no change", "least_change_taken_as_resolved": "4%"}, "mean coordination number": {"bar": "missed, with an error in a change of 13% (15% among films), against a bar of 10% and 69% for predicting no change", "least_change_taken_as_resolved": "17%"}}, "failed": {"Tauc gap, between like materials": "an error in a change of 29%, against a bar of 9% and 24% for predicting no change"}}, "atoms_in_the_cell": {"Sb": 16, "Se": 35, "Te": 46}, "density_g_per_cm3": 5.55, "youngs_modulus_gpa": 19.101, "mean_coordination": 2.309, "mean_bond_length_angstrom": 2.724, "formation_energy_ev_per_atom": 0.008, "bulk_modulus_gpa": 15.831, "shear_modulus_gpa": 7.353, "failures": [], "structure_from_the_learned_potential": {"cubic_cell_side_angstrom": 14.647, "positions_angstrom": {"Sb": [[4.748, 6.958, 12.822], [3.679, 11.99, 2.733], [6.278, 9.718, 0.946], [0.361, 2.744, 1.04], [12.512, 6.769, 10.143], [1.442, 6.453, 7.373], [6.212, 2.724, 9.745], [14.511, 2.139, 7.769], [11.302, 3.947, 8.279], [12.855, 4.447, 3.813], [6.512, 14.534, 2.067], [1.812, 8.422, 4.1], [4.819, 14.313, 11.751], [6.605, 10.705, 5.15], [8.206, 5.91, 9.254], [9.505, 4.905, 5.338]], "Se": [[10.842, 4.859, 10.755], [1.053, 10.97, 4.375], [4.279, 2.157, 11.524], [8.638, 11.976, 6.659], [10.922, 6.307, 7.056], [5.37, 13.008, 4.528], [3.197, 8.161, 6.247], [11.86, 12.328, 9.735], [2.677, 5.765, 9.642], [10.685, 8.677, 10.512], [4.101, 0.98, 2.343], [8.203, 7.05, 0.746], [12.743, 11.1, 2.26], [3.533, 8.692, 14.476], [1.853, 1.884, 9.437], [2.82, 5.232, 13.026], [5.945, 4.47, 0.646], [4.531, 9.621, 3.379], [8.228, 1.895, 11.221], [0.39, 8.451, 8.742], [8.312, 10.838, 2.261], [6.72, 4.964, 11.188], [0.303, 5.394, 1.222], [10.641, 5.757, 3.087], [0.606, 14.248, 1.989], [11.11, 9.869, 4.66], [14.161, 7.373, 5.096], [12.535, 2.621, 1.88], [5.32, 12.166, 0.572], [6.566, 0.913, 14.266], [13.984, 4.587, 8.451], [8.43, 3.667, 7.944], [11.435, 2.938, 5.381], [2.239, 9.969, 12.86], [5.273, 10.388, 7.43]], "Te": [[7.908, 2.194, 3.472], [2.666, 4.878, 4.455], [1.282, 11.639, 14.539], [9.077, 3.018, 14.564], [10.031, 9.838, 6.93], [6.237, 14.502, 8.355], [7.364, 9.407, 12.852], [10.873, 11.741, 13.467], [1.123, 11.854, 10.6], [5.876, 6.557, 7.67], [3.402, 3.224, 7.886], [9.68, 8.556, 2.779], [1.779, 14.567, 5.59], [5.349, 10.778, 11.285], [10.923, 13.93, 3.384], [14.194, 12.228, 8.241], [4.294, 1.003, 6.313], [8.643, 0.044, 5.075], [9.376, 13.552, 0.856], [3.792, 8.059, 10.364], [13.545, 9.223, 6.775], [12.583, 1.202, 9.672], [3.525, 12.925, 9.554], [10.519, 0.803, 13.802], [6.222, 6.032, 3.339], [2.124, 11.853, 6.56], [11.139, 14.588, 7.593], [8.56, 11.962, 12.032], [7.15, 10.967, 9.078], [2.621, 14.249, 13.6], [5.416, 3.715, 4.532], [7.428, 7.379, 5.575], [12.374, 10.394, 11.325], [13.057, 13.456, 1.195], [11.359, 4.545, 14.549], [12.151, 8.133, 14.323], [0.321, 0.301, 12.087], [14.43, 9.456, 1.229], [8.731, 14.412, 9.949], [4.515, 2.449, 0.189], [13.012, 13.819, 5.645], [2.897, 5.226, 1.032], [9.717, 6.608, 13.384], [1.027, 2.716, 4.283], [14.453, 2.931, 12.811], [13.897, 6.806, 12.656]]}}, "structure_relaxed_by_dft": {"cubic_cell_side_angstrom": 14.684, "positions_angstrom": {"Sb": [[4.871, 6.965, 12.838], [3.618, 11.952, 2.691], [6.353, 9.773, 0.839], [0.412, 2.77, 0.953], [12.515, 6.766, 10.14], [1.231, 6.515, 7.434], [6.19, 2.849, 9.726], [14.565, 2.088, 7.891], [11.334, 3.906, 8.252], [12.932, 4.444, 3.78], [6.48, 14.517, 2.078], [1.898, 8.526, 4.264], [4.871, 14.359, 11.825], [6.623, 10.84, 5.099], [8.345, 6.014, 9.189], [9.557, 4.949, 5.272]], "Se": [[10.777, 4.843, 10.693], [1.086, 11.066, 4.411], [4.365, 2.194, 11.566], [8.821, 12.129, 6.585], [11.123, 6.252, 6.991], [5.203, 13.101, 4.453], [3.037, 8.361, 6.556], [11.884, 12.29, 9.973], [2.356, 5.902, 9.803], [10.732, 8.692, 10.593], [4.171, 1.049, 2.332], [8.187, 7.021, 0.791], [12.538, 11.773, 2.491], [3.661, 8.804, 14.355], [1.839, 1.845, 9.596], [2.959, 5.254, 13.13], [6.122, 4.432, 0.647], [4.621, 9.657, 3.505], [8.34, 2.2, 11.117], [0.114, 8.525, 8.745], [8.351, 10.815, 2.256], [6.789, 5.139, 11.112], [0.408, 5.407, 1.178], [10.697, 5.736, 2.979], [0.772, 14.435, 2.355], [11.246, 9.815, 4.56], [14.212, 7.462, 5.063], [12.624, 2.658, 1.851], [5.347, 12.22, 0.528], [6.561, 0.808, 14.213], [14.008, 4.52, 8.76], [8.454, 3.782, 7.816], [11.353, 2.932, 5.261], [2.233, 9.662, 12.588], [5.354, 10.724, 7.41]], "Te": [[7.93, 2.314, 3.279], [2.662, 4.86, 4.438], [0.737, 11.165, 14.34], [8.956, 2.836, 14.443], [10.112, 9.962, 6.824], [6.311, 14.615, 8.541], [7.534, 9.457, 12.803], [10.953, 11.641, 13.786], [1.107, 11.734, 10.64], [5.902, 6.784, 7.791], [3.219, 3.201, 7.935], [9.708, 8.445, 2.614], [1.762, 14.563, 5.691], [5.423, 10.765, 11.192], [11.011, 13.772, 3.471], [14.109, 12.176, 8.358], [4.222, 1.033, 6.426], [8.643, 0.309, 5.015], [9.392, 13.446, 0.913], [3.715, 8.051, 10.374], [13.412, 9.331, 6.692], [12.65, 1.014, 9.707], [3.5, 12.851, 9.665], [10.635, 0.708, 13.952], [6.088, 6.179, 3.453], [2.072, 11.881, 6.693], [11.007, 14.634, 7.674], [8.718, 11.998, 12.165], [7.328, 11.082, 9.07], [2.708, 14.134, 13.706], [5.46, 3.76, 4.525], [7.354, 7.556, 5.591], [12.436, 10.334, 11.516], [13.67, 13.474, 0.968], [11.146, 4.499, 14.386], [12.385, 7.952, 14.471], [0.39, 0.17, 12.326], [14.477, 9.157, 1.26], [8.727, 14.584, 10.076], [4.622, 2.478, 0.148], [12.932, 13.841, 5.785], [2.983, 5.272, 1.11], [9.555, 6.611, 13.337], [0.987, 2.694, 4.166], [14.529, 2.874, 12.745], [13.987, 6.637, 12.588]]}}, "run_times": ["melt and quench on a learned NEP in LAMMPS, and an anneal on PET-MAD-S 1.6, 6 runs (97 to 103 atoms): 973 to 1,121 s each on 4 vCPUs (AMD EPYC).", "r²SCAN+rVV10 relaxation in VASP, 6 runs (97 to 103 atoms): 1,443 to 2,864 s each on 16 vCPUs (AMD EPYC, Intel Xeon).", "r²SCAN response to a field in VASP (97 atoms): 6,882 s on 16 vCPUs (AMD EPYC).", "r²SCAN+rVV10 elastic constants in VASP, 6 runs (97 to 103 atoms): 1,118 to 7,573 s each on 16 vCPUs (AMD EPYC, Intel Xeon).", "HSE06 levels in VASP, 4 runs (97 to 103 atoms): 171 to 279 s each on 16 vCPUs (AMD EPYC, Intel Xeon).", "r²SCAN optical spectrum in VASP, 4 runs (97 to 103 atoms): 543 to 1,046 s each on 16 vCPUs (AMD EPYC, Intel Xeon).", "r²SCAN response to a field in VASP, with no result, 3 runs: 63 to 143 s each on 16 vCPUs (AMD EPYC, Intel Xeon)."]}